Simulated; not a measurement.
{"formula": "LaHfIr2Zn", "space_group": "I-4m2", "property": "Bader charges", "method": {"name": "r²SCAN, with Bader's analysis of the density", "program": "our DFT code", "known_error": "In our tests on over 100 crystals, our DFT code's and VASP's mean charges of an element differed by 0.01 e in the median, and by about 0.3 e at most, in perchlorates, where our DFT code's match a calculation with all the electrons."}, "notes": ["A Bader charge is not an oxidation state: in a salt it's usually smaller, and in an alloy it also counts how the atoms share the space.", "Our own script averages the atoms' charges, and gives any maximum of the density on a bond between two like atoms of a non-metal or metalloid to those atoms.", "Electrons between the atoms, as in an electride, count as an atom's unless the density has a maximum there.", "The values leave out spin–orbit coupling."], "structure": {"cell": {"a": 4.127, "c": 11.935}, "sites": [["La", "2a", 0, 0, 0], ["Hf", "2c", 0, 0.5, 0.25], ["Ir", "4e", 0, 0, 0.3895], ["Zn", "2d", 0, 0.5, 0.75]], "relaxed_in": "r²SCAN", "starting_structure": "a calculated one from the Alexandria database"}, "values": {"mean_charges_e": {"La": 1.57, "Hf": 1.59, "Ir": -1.63, "Zn": 0.1}, "mean_basin_volumes_Å3": {"La": 21.0, "Hf": 14.5, "Ir": 25.8, "Zn": 14.6}}, "ground_state": {"method": "r²SCAN", "program": "our DFT code", "energy_above_hull_meV_per_atom": 68, "magnetic_order": "none"}, "run_times": {"this_property": ["Our DFT code, r²SCAN single point with Bader charges (5 atoms, 864 k-points): 25 s on 4 vCPUs (Intel Xeon)."]}}